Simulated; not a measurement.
{"formula": "Ca3Ir2Ga4", "space_group": "C2/m", "property": "optical response and colour of a metal", "method": {"name": "r²SCAN", "program": "dft", "known_error": "In our tests on 21 metals, its reflectance near 633 nm missed the measured one by 4 percentage points in the median, but by 19 to 28 in copper, TiN and AuAl₂, and in an earlier test by 38 in VN."}, "notes": ["The spectrum is that of independent particles, without local fields or spin–orbit coupling. The free electrons' damping isn't calculated, but taken as 0.1 eV. The transitions between bands are smeared by 0.1 eV, and their lifetimes, which would smooth peaks and dips, are left out.", "A reflectance is a flat surface's at normal incidence, and the colour is that of its mirror reflection in daylight. They and ε are means over polarisations. The film is free-standing and has that mean ε, and the sunlight is AM1.5G. The sphere is far smaller than the wavelength, and a value for a range is a mean over photon energy.", "The lowest plasmon is taken as the first energy at which ε₁ rises through zero with an ε₂ under 2, or under 5 if that zero is sharp. The strongest peak of energy loss can lie far higher. Over 8 eV ε₁ often grazes zero, so the plasmon can be many eV wide, and another zero could have counted. Its energy hasn't been tested against measurement."], "values": {"unscreened_plasma_energy_of_free_electrons_eV": 3.31, "least_unscreened_plasma_energy_over_polarisations_eV": 1.93, "polarisation_of_plasmon_and_onset": "in the direction in which the crystal conducts best", "lowest_plasmon_eV": 13.93, "interband_onset_eV": null, "reflectance_percent": {"450 nm": 49, "550 nm": 47, "633 nm": 47, "650 nm": 48}, "permittivity_at_633_nm": {"ε1": -0.99, "ε2": 12}, "interband_ε2": {"0.5 eV": 70, "0.75 eV": 47, "1 eV": 32, "1.25 eV": 24, "1.5 eV": 18, "2 eV": 12, "3 eV": 7.9, "5 eV": 6.0}, "plasmonic_quality_−ε1/ε2_at_633_nm": 0.08, "colour_CIELAB": {"L*": 74, "a*": 1, "b*": 0, "C*": 1}, "sunlight_absorbed_by_an_opaque_piece_percent": 45, "daylight_through_a_10_nm_film_percent": 35, "width_of_hyperbolic_range_eV": 0.0, "absorption_of_a_small_sphere_in_water_um2_per_um3": {"400 to 700 nm": 20, "700 to 1350 nm": 7.1}, "mean_interband_ε2_from_800_to_2500_nm": 35}, "structure": {"cell": {"a": 10.639, "b": 4.316, "c": 8.528, "beta": 106.63}, "sites": [["Ca", "2a", 0, 0, 0], ["Ca", "4i", 0.3851, 0, 0.6223], ["Ir", "4i", 0.3016, 0, 0.2296], ["Ga", "4i", 0.101, 0, 0.6424], ["Ga", "4i", 0.2859, 0, 0.93]], "relaxed_in": "r²SCAN", "starting_structure": "a calculated one from the Alexandria database"}, "ground_state": {"method": "r²SCAN", "program": "dft", "energy_above_hull_meV_per_atom": 52, "magnetic_order": "none"}, "notes_on_the_results": {"notes": ["The free electrons' plasma energy is 3.31 eV (4.3 along b, 3.2 nearly perpendicular to the ab plane and 1.9 at 8° from a). The plasmon is given for light polarised in the direction in which the crystal conducts best. That polarisation's ε₁ first rises through zero at 4.07 eV, but with an ε₂ of 5.8 that is too damped to count as a plasmon. The lowest zero that is sharp, or has little loss, is the plasmon at 13.93 eV.", "For light polarised in the direction in which the crystal conducts best, the ε₂ of the transitions between bands is already over 1 at 0.3 eV, the lowest energy that is looked at, so no onset is given. A clear window, in which it stays under 1 just above the plasmon, is looked for only where the plasmon lies under 5 eV.", "At 633 nm, by axis, ε is −7.9 + 13i along b, −0.13 + 14i nearly perpendicular to the ab plane and 5.1 + 8.0i at 8° from a. Depending on the polarisation, the reflectance runs from 32 to 62%, a contrast of 30 points.", "The absorption of a small sphere of it in water has no strong, clear peak between 0.5 and 5 eV, but rises to 57 μm² per μm³ by 5 eV. The sphere's plasmon needs ε₁ near −3.5 and a small ε₂.", "From 1.28 eV to 7.06 eV, ε₁ is negative for one polarisation and positive for another, and that is the widest of several such stretches. But to count as hyperbolic it has to be larger in size than ε₂ in both, and no such range is 0.05 eV wide. Within that stretch it comes nearest at 1.84 eV, where ε is −10 + 13i along b and 4.9 + 7.2i at 13° from a."]}, "run_times": {"this_property": ["r²SCAN single point with independent-particle optics (9 atoms, 384 k-points, 138 bands, k·p interpolation between the k-points): 62 s on 16 vCPUs (AMD EPYC)."]}}